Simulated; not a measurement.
{"formula": "Cs2GeI2Cl4", "space_group": "I4/mmm", "property": "Bader charges", "method": {"name": "r²SCAN+rVV10, with Bader's analysis of the density", "program": "our DFT code", "known_error": "In our tests on over 100 crystals, our DFT code's and VASP's mean charges of an element differed by 0.01 e in the median, and by about 0.3 e at most, in perchlorates, where our DFT code's match a calculation with all the electrons."}, "notes": ["A Bader charge is not an oxidation state: in a salt it's usually smaller, and in an alloy it also counts how the atoms share the space.", "Our own script averages the atoms' charges, and gives any maximum of the density on a bond between two like atoms of a non-metal or metalloid to those atoms.", "The values leave out spin–orbit coupling.", "The remaining notes are on the crystal's structure and ground state.", "With spin–orbit coupling a gap in r²SCAN+rVV10 is usually too narrow, so it needn't be nearer the real one than the gap without."], "caution": "The crystal's structure or ground state is in some doubt; see the notes after the results.", "structure": {"cell": {"a": 7.885, "c": 9.511}, "sites": [["Cs", "4d", 0, 0.5, 0.25], ["Ge", "2a", 0, 0, 0], ["I", "4e", 0, 0, 0.2853], ["Cl", "8h", 0.2094, 0.2094, 0]], "relaxed_in": "r²SCAN+rVV10", "starting_structure": "a calculated one, made by putting other elements into a structure from the Materials Project or the Crystallography Open Database and relaxing it with the learned potential PET-OMat"}, "values": {"mean_charges_e": {"Cs": 0.86, "Ge": 1.59, "I": -0.39, "Cl": -0.63}, "mean_basin_volumes_Å3": {"Cs": 37.4, "Ge": 10.7, "I": 44.2, "Cl": 30.5}}, "ground_state": {"method": "r²SCAN+rVV10", "program": "our DFT code", "energy_above_hull_meV_per_atom": 29, "magnetic_order": "none"}, "notes_on_the_results": {"notes": ["The remaining notes are on the crystal's structure and ground state.", "At its size, the gap in r²SCAN+rVV10 is typically 20 to 40% too narrow, by our tests, and can be under half the real one."]}, "run_times": {"this_property": ["Our DFT code, r²SCAN+rVV10 single point with Bader charges (9 atoms, 5×5×5 k-mesh): 22 s on 4 vCPUs (Intel Xeon)."]}}